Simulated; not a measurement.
{"formula": "Cu3Sn", "space_group": "Pmmn", "property": "Seebeck coefficient against doping and temperature", "of": {"carriers": "holes"}, "method": {"name": "Boltzmann equation at a constant relaxation time, on HSE06's bands with spin–orbit coupling, as our own script fitted them to its levels and r²SCAN's", "program": "The DFT code and BoltzTraP2 26.3.1", "known_error": "In our tests on five undoped semimetals at 300 K, it had the wrong sign in two, and missed the measured coefficients by 8 to 79 μV/K, while it gave another, Fe₂VAl, a false gap of about 1 eV. In later tests with the DFT code on ScAs and WSi₂, whose bands overlap by over 1 eV, it had the right signs, and missed their small coefficients by up to 7 μV/K. Our only test on a doped crystal whose bands overlap by over 0.1 eV in r²SCAN was Cu₃SbSe₄, which is really a semiconductor, and there it missed measured coefficients by up to 370 μV/K."}, "notes": ["Each mass is that of one parabolic band with as many holes and the same conductivity or Seebeck coefficient. Those are of the holes alone, and count the undoped crystal's own among them.", "The values without an axis are for grains of all orientations side by side.", "While one sign of carrier conducts, the coefficient depends on how the relaxation time changes with energy, and not on its length. The second set of values has scattering in proportion to the density of states, which in doped crystals missed measurements by more, nearly always falling short, and sometimes had the wrong sign. Among undoped semimetals it had the measured sign in CoSi, NbP, NbAs, TaAs and ScAs, but on r²SCAN's bands not in Fe₂VAl.", "Doping only moves the Fermi level in the static crystal's bands, which is crude at 10²¹ per cm³. Phonon drag and polarons are left out, and whether the crystal can be so doped or so heated isn't calculated.", "The remaining notes are on the crystal's structure and ground state.", "r²SCAN puts grey tin, the reference for Sn, about 0.1 eV per atom too far below white tin, the metal (against the real difference in Mehl et al., arXiv:2010.07168). So a metal's formation energy can be about 0.1 eV too high for each Sn atom, as our fit to measured intermetallics also finds, with a wide scatter. That changes its energy above the hull only where elemental Sn is a competing phase."], "caution": "Some of these results are doubtful; see the notes after them.", "values": {"seebeck_coefficient_microvolt_per_K": null}, "structure": {"origin_choice": 2, "cell": {"a": 4.288, "b": 5.46, "c": 4.792}, "sites": [["Cu", "2a", 0.25, 0.25, 0.201], ["Cu", "4e", 0.25, 0.503, 0.6553], ["Sn", "2b", 0.25, 0.75, 0.1578]], "relaxed_in": "r²SCAN", "starting_structure": "a calculated one from the Materials Project"}, "ground_state": {"method": "r²SCAN", "program": "dft", "energy_above_hull_meV_per_atom": 32, "magnetic_order": "none"}, "notes_on_the_results": {"notes": ["The fit to HSE06's levels misses by more than our check allows. The interpolation misses further points by about 33 meV and puts a band edge 188 meV beyond every calculated level, which is more than our check allows. So the figures are only a guide, and aren't counted as this crystal's values.", "The bands are r²SCAN's, corrected by a fit to HSE06's own levels at 66 k-points. Near the edges the fit misses a point that is left out of it by about 100 meV, on average.", "The bands have an overlap of 5.03 eV, against an overlap of 3.78 eV in r²SCAN with spin–orbit coupling. A narrow gap or an overlap can change much with the method, and these results with it. HSE06 was made self-consistent on a thin k-mesh, which can widen a narrow gap by about 0.05 eV.", "Within 0.3 eV of their top, the valence bands have maxima at a point near k = (0.07, 0.5, 0.33) (4 valleys) and at a point near k = (0, 0.38, 0.42) (4 valleys, 0.25 eV lower). Here k is in the reciprocal axes of the conventional cell. Near the valence band's top the fit misses one of HSE06's own levels by 56 meV, so a valley there may be only the fit's, and the holes' masses and coefficients may be well off. Valleys with a barrier of under 15 meV between them count as one.", "BoltzTraP2 interpolated the bands from 846 k-points that symmetry leaves distinct, and misses further points in and around the overlap by about 33 meV.", "If the real crystal has a gap, even HSE06 may leave it too narrow or closed, since the structure was relaxed without one, which can move the bonds that set it.", "The undoped crystal's own electrons and holes change the coefficient by 10 μV/K or more up to 10²¹ per cm³ at 300 K, up to 10²¹ at 600 K and up to 10²¹ at 900 K, and the second set's often at heavier doping and lower temperature too. Those values hang on the overlap, and on giving electrons and holes the same relaxation time.", "The undoped values hang on the overlap, and the coefficient above all on the assumption that electrons and holes have the same relaxation time. At 300, 600 and 900 K the two sets disagree even in its sign, so the bands alone don't settle it.", "The highest power factor is sought among the dopings of 10¹⁷ to 10²¹ per cm³ that give the coefficient the carriers' own sign, and leave the Fermi level within 0.5 eV of the overlap. At 300, 600 and 900 K it is still rising at one of those limits. At 300, 600 and 900 K its coefficient is under 100 μV/K in size, so the carriers' own conduction of heat would leave a poor thermoelectric.", "The remaining notes are on the crystal's structure and ground state.", "Another structure of this formula, one from the Materials Project in space group P6_3/mmc, lies 5 meV per atom below the crystal."]}, "run_times": {"this_property": ["r²SCAN+SOC single point with band energies, 15 runs (8 atoms, 448 k-points): from 16 s (bands at 12 k-points) to 34 s (bands at 85 k-points) on 16 vCPUs, summing to 6.4 min.", "Gaussian-process model of a hybrid's correction to the bands, 5 runs: 1 to 2 s each on 4 vCPUs (AMD EPYC), summing to 9 s.", "HSE06+SOC single point with band energies, 4 runs (8 atoms, 36 k-points, light settings): from 5.5 min (bands at 12 k-points) to 9.1 min (bands at 18 k-points) on 16 vCPUs (AMD EPYC), summing to 26 min.", "BoltzTraP2, band interpolation and Boltzmann transport (8 atoms, 31 bands, 846 irreducible k-points): 55 s on 4 vCPUs (AMD EPYC).", "BoltzTraP2, band interpolation and search for valleys (8 atoms, 31 bands, 846 irreducible k-points): 30 s on 4 vCPUs (AMD EPYC).", "Together these used 8.9 vCPU-hours."]}}